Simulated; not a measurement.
{"formula": "Hf2Pt2InSb", "space_group": "I-42d", "property": "spin–orbit splittings at the band edges", "method": {"name": "r²SCAN with spin–orbit coupling", "program": "dft", "known_error": "In our tests on 11 semiconductors with no atom heavier than tellurium, r²SCAN's split-off energies were typically 5% under the measured ones (in Carrier and Wei, arXiv:cond-mat/0403409), while its gaps are usually too narrow, and its spin splittings have had only one test against measurement (Sakano et al., arXiv:1205.3005)."}, "notes": ["The bands, and so the gap, were made self-consistent with spin–orbit coupling, with no atom moved.", "Coordinates of k are in the reciprocal axes of the conventional cell.", "The remaining notes are on the crystal's structure and ground state.", "In an intermetallic compound, boride, carbide or silicide of a transition metal, the gap in r²SCAN can be too wide as well as too narrow."], "values": {"r²SCAN_gap_without_the_coupling_eV": 1.01, "r²SCAN_gap_with_the_coupling_eV": 0.92, "valence_top_at": "near k = (0.01, 0.01, 0)", "conduction_bottom_at": "near k = (0.01, 0.01, 0)", "valence_spin_splitting_meV": 0, "valence_spin_splitting_coefficient_α_eV_Å": 0.12, "conduction_spin_splitting_meV": 9, "conduction_spin_splitting_coefficient_α_eV_Å": 0.23}, "structure": {"cell": {"a": 6.342, "c": 12.727}, "sites": [["Hf", "8c", 0, 0, 0.2451], ["Pt", "8d", 0.2553, 0.25, 0.125], ["In", "4a", 0, 0, 0], ["Sb", "4b", 0, 0, 0.5]], "relaxed_in": "r²SCAN", "starting_structure": "a calculated one from the Open Quantum Materials Database"}, "ground_state": {"method": "r²SCAN", "program": "dft", "energy_above_hull_meV_per_atom": 0, "magnetic_order": "none"}, "notes_on_the_results": {"notes": ["Without the coupling, the valence edge at Γ has three levels within 30 meV. With it, the second pair of levels there lies 15 meV lower than the first, and the third 478 meV lower. The closest fit to one threefold level has a split-off energy of 470 meV. That doesn't count as a value, since without the coupling another level lies 602 meV lower, and the coupling here may be strong enough to mingle the two.", "Without the coupling, the conduction edge isn't a threefold level that lies clear of the other bands, so it gets no split-off energy.", "Spins at the valence edge: the band's two branches lie within 1 meV of each other. Near Γ they part by 2αk, with a linear coefficient α of 0.12 eV Å across [0 0 1] and next to nothing along it. The two branches carry next to no spin.", "Spins at the conduction edge: the band's two branches lie 8.9 meV apart. The edge lies 0.019 Å⁻¹ from Γ, where time reversal makes them meet, and 2.2 meV lower than the band there. Near Γ they part by 2αk, with a linear coefficient α of 0.23 eV Å across [0 0 1] and next to nothing along it. The spins turn the opposite way to k as k goes round the point, in Dresselhaus's pattern. Their component along any one axis makes up at most 50% of their squared length, with each direction of k weighted by its splitting squared. Rashba's pattern makes up 0% of the spins' squared length, with the same weights."]}, "run_times": {"this_property": ["r²SCAN+SOC single point with band energies (12 atoms, 36 k-points, with a search for the band edges over many further k-points): 40 s on 16 vCPUs (AMD EPYC)."]}}